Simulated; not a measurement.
{"formula": "Co2ZrGe4O12", "space_group": "P4/nbm", "property": "magnetic ground state among collinear orders", "method": {"name": "r²SCAN+U (U = 2.3 eV on Co)", "program": "dft", "known_error": "On oxides and halides with a U in our tests, it told rightly whether a magnet has a net moment or is an antiferromagnet in 158 of 184, missed measured ordered moments by 0.3 μB on average, and gave an order to 10 of 11 that really have none. Its competing phases and elements may have used any of our builds. Put on one zero, their energies agreed within 0.13 meV per atom in nine of ten, but about one magnetic run in fifty ended in another state."}, "notes": ["The moments are spins alone, and a site's is that within a sphere whose radius is about 0.4 of its atom's shortest bond.", "In our tests on oxides, the gap in r²SCAN with a U missed measured ones by 0.5 eV on average, and was about as often too wide as too narrow."], "caution": "Some of these results are doubtful; see the notes after them.", "values": {"magnetic_order": "antiferromagnetic", "kind_of_order_is_decided_in_this_method": true, "net_moment_μB_per_formula_unit": 0.0, "site_moments_μB": {"Co": [2.62, -2.62]}, "list_of_orders": [{"order": "the ground state's order (spins opposed in 2/3 of the Co–Co pairs at 4.79 Å and 2/3 at 6.77 Å)", "energy_meV_per_magnetic_atom": -2.3}, {"order": "spins opposed in 1/3 of the Co–Co pairs at 4.79 Å and 2/3 at 6.77 Å", "energy_meV_per_magnetic_atom": -2.0}, {"order": "spins opposed in half of the Co–Co pairs at 4.79 Å and 2/3 at 6.77 Å", "energy_meV_per_magnetic_atom": -1.7}, {"order": "spins opposed in 1/3 of the Co–Co pairs at 4.79 Å and half at 6.77 Å", "energy_meV_per_magnetic_atom": -1.2}, {"order": "spins opposed in all of the Co–Co pairs at 4.79 Å and none at 6.77 Å", "energy_meV_per_magnetic_atom": -0.1}, {"order": "parallel spins", "energy_meV_per_magnetic_atom": 0}]}, "structure": {"origin_choice": 2, "cell": {"a": 9.583, "c": 4.789}, "sites": [["Co", "4e", 0, 0, 0], ["Zr", "2a", 0.25, 0.25, 0], ["Ge", "8l", 0.5169, 0.25, 0.5], ["O", "8m", 0.1272, 0.8728, 0.3254], ["O", "16n", 0.0728, 0.1639, 0.2365]], "relaxed_in": "r²SCAN+U (U = 2.3 eV on Co)", "starting_structure": "a calculated one from the Open Quantum Materials Database"}, "ground_state": {"method": "r²SCAN+U", "program": "dft", "energy_above_hull_meV_per_atom": 0}, "notes_on_the_results": {"notes": ["By their coarse meshes of k-points, the list's energies can be several meV off.", "Spins are opposed in 2/3 of the Co–Co pairs at 4.79 Å and in 2/3 at 6.77 Å. The spins form alternating (110) layers, 3.4 Å apart.", "This is the lowest state found from 16 collinear starts. The list's distances and energies, per Co, are from rougher runs with fewer k-points, on the structure relaxed from parallel spins. With the full k-points, and relaxed only where that promised a gain, this state lies 2.3 meV per Co below parallel spins. Relaxing this order promised next to no gain, so its structure is the one to which the parallel start relaxed. The list leaves out further states, from −1.1 up.", "The electrons with a U may settle in several states, and this is the lowest that a search found in this cell."]}}